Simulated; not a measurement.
{"formula": "BaBAsO5", "space_group": "P3_121", "property": "spontaneous polarisation and its reversal", "method": {"name": "the symmetry of the structure as r²SCAN relaxed it, within 0.03 Å", "program": "dft", "known_error": "A shallow polar well can be lost in this method, as that of SbSI, a real ferroelectric, was in our tests."}, "notes": ["The remaining notes are on the crystal's structure and ground state.", "The gap in r²SCAN is typically 20 to 30% too narrow, by our tests."], "structure": {"cell": {"a": 7.32, "c": 7.122}, "sites": [["Ba", "3a", 0.3905, 0, "1/3"], ["B", "3a", 0.9037, 0, "1/3"], ["As", "3b", 0.3951, 0, "5/6"], ["O", "3b", 0.9715, 0, "5/6"], ["O", "6c", 0.1438, 0.3225, 0.023], ["O", "6c", 0.1508, 0.5845, 0.3151]], "relaxed_in": "r²SCAN", "starting_structure": "a measured one from the Crystallography Open Database"}, "values": {"spontaneous_polarisation_μC_per_cm2": 0}, "ground_state": {"method": "r²SCAN", "program": "dft", "energy_above_hull_meV_per_atom": 0, "magnetic_order": "none"}, "notes_on_the_results": {"notes": ["The polar starting structure relaxes into one that isn't polar, and so has nothing to reverse.", "The remaining notes are on the crystal's structure and ground state.", "The crystal's relaxation began in space group P3_1 with 24 atoms in the primitive cell, and ended within 0.03 Å of the higher symmetry of space group P3_121."]}}